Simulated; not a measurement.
{"material": "amorphous SiO₂/largely crystalline HfO₂ with an oxide layer of 50% Ba and 50% Rb", "family": "dipole layers between amorphous silica and largely crystalline hafnia", "design": {"dopant": "Ba", "codopant": "Rb", "share": 50}, "added_cations_1e14_per_cm2": {"Ba": 3.63, "Rb": 3.63}, "method": "Learned potentials made this structure. NEP89 quenched the two films, and PET-MAD relaxed them, and then, with every mass set to 25 u, melted the middle of the stack at 5000 K, held it at 3200 K for 4.5 ps, cooled it to 1400 K in 9 ps and then to 100 K, and relaxed it. r²SCAN at 500 eV (PAW, Γ point, dipole correction) then relaxed it for up to 12 steps, towards 0.12 eV/Å. Atoms tagged 0 stayed where the potentials put them, and those tagged 2 moved as one body. The undoped stacks' and crystalline oxides' values were calculated beforehand in the DFT code, with the same PAW files. A threshold shift is the vacuum step of a blank, which is the same stack with a layer of HfO₂, less this stack's.", "check_against_measurements": "This method missed its check: for six elements, differences between mean shifts were 0.32 V off, where 0.25 was allowed and predicting no change gives 0.44. That supports a large change's direction, and not its size. The other quantities are unchecked. No measured shift was compared for Ba. No measured shift was compared for Rb.", "limits": "There is no silicon channel, gate metal or fixed charge, and the layer was put at the interface by hand. The potentials have no explicit long-range electrostatics. PET-MAD's energies favour large dipoles more than r²SCAN's do, so it probably exaggerates differences between layers. The slab's free faces can set its gap. The melt's height is fixed by an assumed volume for each oxide, which the added thickness mostly repeats.", "note": "This is one small glass. Its step scatters from glass to glass by 0.6 to 1.2 V, depending on the layer, so only the mean of many is a prediction. A state's shares are as the DFT code divides it among the atoms, and another division would give other shares.", "zero_of_the_shifts": "The blank only adds HfO₂ to HfO₂, which should shift nothing, yet its vacuum step lies 0.26 ± 0.05 V from that of the stack with no layer, for an unknown cause. So the zero of these shifts is unsure by about that much, and those from the blank were mostly more negative than the measured ones.", "threshold_shift_of_all_cells_V": {"mean": -1.64, "standard_error": 0.106, "cells": 126, "mean_from_the_stack_with_no_layer": -1.378}, "r2SCAN": {"vacuum_step_hafnia_less_silica_eV": 0.048, "slab_gap_eV": 3.692, "highest_filled_state_shares": {"Si": 0.03, "O": 0.93, "Hf": 0.01, "Rb": 0.02, "Ba": 0.0}, "lowest_empty_state_shares": {"Si": 0.22, "O": 0.68, "Hf": 0.01, "Rb": 0.05, "Ba": 0.04}, "threshold_shift_V": -1.827, "largest_force_left_eV_per_angstrom": 0.042, "dopants": {"Ba": {"effective_coordination_number": 4.89, "oxygen_bond_angstrom": 2.644, "share_of_its_oxygens_on_Si": 0.41, "share_of_its_oxygens_on_Hf": 0.73}, "Rb": {"effective_coordination_number": 4.85, "oxygen_bond_angstrom": 2.922, "share_of_its_oxygens_on_Si": 0.79, "share_of_its_oxygens_on_Hf": 0.42}}, "Si_O_Si_bridges": 41, "oxygens_on_one_Si": 13, "O_O_bonds": 0}, "structure_from_the_learned_potentials": {"cell_angstrom": [10.5, 10.5, 30.0], "elements": "Si O O Si O O O O O O O O O O Si O O O O Si O Si O Si O O O Si O O Si O Si Si O O O O O Si O O Si Si Si Si Si O O O O O O Si Si O O O Si Si Si Si O O O O O O Si Si O O O O O Hf O O Hf Hf O O O Hf Hf O Hf O Hf O O Hf O O O O O O O O O O Hf Hf O Hf O Hf Hf Hf O O Hf O O O O O O O O Hf O O O O O O Hf O O Hf O Hf Hf O Hf O Hf Hf Hf O O O O Rb O O O Rb O O Rb Ba Ba Rb Ba Ba", "tags": "01100000110010110111111101010010011001101110101111100110110000110000011012222112121222122211122222122121112111112111221112112121122211112221212211111111111111", "positions_angstrom": [[5.218, 5.362, 8.169], [1.453, 6.178, 11.637], [9.705, 3.218, 12.259], [4.324, 3.213, 6.28], [1.137, 1.319, 6.096], [6.629, 0.207, 6.298], [0.399, 10.289, 8.25], [4.559, 6.758, 7.61], [2.611, 4.57, 9.984], [9.313, 7.943, 15.196], [2.836, 3.386, 5.638], [2.194, 7.564, 6.826], [0.546, 8.373, 10.43], [7.838, 1.337, 8.416], [1.638, 3.387, 9.498], [7.975, 4.164, 9.821], [4.456, 1.588, 6.409], [8.876, 9.431, 9.416], [6.65, 7.458, 11.56], [7.255, 5.662, 15.205], [5.617, 5.672, 9.717], [4.525, 9.695, 9.547], [4.011, 10.452, 10.844], [5.638, 1.697, 17.23], [0.028, 6.51, 5.678], [3.433, 0.393, 13.409], [10.154, 7.907, 7.831], [0.122, 6.966, 11.228], [5.563, 3.87, 5.404], [4.366, 4.037, 7.703], [10.196, 2.6, 10.919], [4.326, 9.26, 6.458], [7.028, 4.199, 6.106], [9.223, 4.918, 9.282], [9.894, 7.195, 12.657], [3.38, 8.829, 8.822], [7.637, 2.713, 6.314], [5.534, 8.442, 9.745], [6.936, 6.534, 16.578], [1.472, 2.885, 6.375], [3.941, 6.728, 11.203], [5.939, 4.729, 15.139], [6.897, 9.09, 11.93], [0.607, 7.782, 6.508], [2.907, 5.444, 11.42], [0.201, 0.11, 6.629], [8.731, 7.679, 13.729], [6.512, 1.76, 15.922], [9.335, 1.3, 10.495], [7.144, 10.34, 10.84], [5.584, 9.562, 12.719], [1.792, 2.91, 7.966], [9.182, 0.542, 6.317], [5.403, 7.06, 10.575], [8.227, 0.379, 9.728], [9.522, 5.233, 7.727], [5.437, 1.759, 12.317], [1.326, 2.238, 10.647], [10.381, 8.952, 9.063], [7.81, 1.194, 6.814], [5.103, 0.162, 6.85], [3.623, 8.076, 7.397], [10.465, 3.778, 9.64], [8.157, 9.016, 12.964], [5.194, 0.178, 8.458], [0.514, 9.245, 5.794], [6.644, 5.122, 7.401], [0.252, 3.848, 5.902], [9.777, 5.136, 6.14], [4.62, 0.373, 12.358], [3.317, 4.514, 12.605], [8.309, 4.967, 5.418], [7.238, 4.301, 20.891], [5.46, 8.49, 22.771], [5.462, 5.771, 22.587], [1.964, 7.025, 24.168], [1.963, 5.772, 22.587], [5.384, 5.498, 19.131], [5.444, 3.538, 20.1], [5.458, 1.77, 24.16], [7.632, 7.101, 20.569], [3.709, 0.477, 24.525], [3.665, 10.05, 20.846], [7.21, 9.608, 23.057], [0.211, 4.363, 23.074], [1.958, 3.245, 22.778], [2.157, 5.772, 17.768], [7.207, 2.917, 24.594], [8.957, 1.77, 24.163], [8.96, 3.248, 22.782], [1.439, 2.093, 15.7], [1.853, 3.608, 20.284], [3.761, 4.134, 21.012], [7.21, 8.172, 24.591], [1.954, 0.522, 22.574], [8.964, 5.776, 22.593], [8.957, 0.523, 22.574], [1.962, 8.492, 22.77], [10.265, 7.03, 20.591], [0.208, 2.917, 24.596], [5.459, 0.519, 22.573], [2.07, 5.611, 19.756], [3.71, 4.36, 23.067], [9.008, 8.565, 20.174], [6.011, 0.484, 18.261], [5.51, 6.964, 20.49], [3.712, 8.174, 24.589], [1.854, 7.404, 20.566], [5.582, 10.402, 20.141], [8.932, 5.483, 20.431], [9.173, 8.305, 18.216], [3.382, 4.18, 16.941], [5.461, 7.024, 24.17], [10.489, 4.322, 20.985], [3.717, 7.323, 21.137], [1.424, 0.519, 18.263], [7.207, 0.475, 24.53], [3.714, 5.728, 24.542], [0.604, 6.347, 16.694], [5.556, 8.526, 19.392], [4.071, 1.425, 16.834], [3.711, 9.608, 23.053], [7.464, 9.821, 20.849], [1.284, 3.752, 18.326], [7.211, 5.729, 24.547], [6.198, 1.818, 20.452], [8.961, 8.495, 22.779], [0.322, 9.561, 20.798], [2.303, 2.217, 17.393], [5.461, 3.244, 22.775], [0.218, 5.729, 24.55], [1.957, 1.77, 24.161], [8.711, 5.064, 15.555], [1.929, 0.472, 20.212], [5.145, 5.185, 17.103], [7.509, 6.565, 13.855], [0.212, 9.61, 23.055], [0.206, 0.475, 24.53], [8.963, 7.027, 24.175], [9.133, 6.584, 17.035], [7.21, 4.362, 23.072], [1.961, 7.877, 18.676], [3.708, 2.918, 24.591], [0.215, 8.173, 24.589], [3.135, 2.088, 19.582], [0.739, 4.615, 14.19], [3.839, 6.644, 16.989], [8.927, 5.27, 18.481], [9.678, 6.201, 10.178], [1.044, 10.448, 12.498], [0.744, 1.939, 20.661], [5.704, 3.196, 18.051], [5.535, 9.033, 16.276], [6.942, 3.73, 12.041], [1.044, 9.128, 16.718], [9.12, 2.471, 16.269], [4.019, 2.68, 14.406], [8.778, 1.887, 20.421]]}, "structure_after_r2SCAN": {"cell_angstrom": [10.5, 10.5, 30.0], "elements": "Si O O Si O O O O O O O O O O Si O O O O Si O Si O Si O O O Si O O Si O Si Si O O O O O Si O O Si Si Si Si Si O O O O O O Si Si O O O Si Si Si Si O O O O O O Si Si O O O O O Hf O O Hf Hf O O O Hf Hf O Hf O Hf O O Hf O O O O O O O O O O Hf Hf O Hf O Hf Hf Hf O O Hf O O O O O O O O Hf O O O O O O Hf O O Hf O Hf Hf O Hf O Hf Hf Hf O O O O Rb O O O Rb O O Rb Ba Ba Rb Ba Ba", "tags": "01100000110010110111111101010010011001101110101111100110110000110000011012222112121222122211122222122121112111112111221112112121122211112221212211111111111111", "positions_angstrom": [[5.218, 5.362, 8.169], [1.535, 6.166, 11.515], [9.806, 3.219, 12.283], [4.324, 3.213, 6.28], [1.137, 1.319, 6.096], [6.629, 0.207, 6.298], [0.399, 10.289, 8.25], [4.559, 6.758, 7.61], [2.722, 4.592, 9.907], [9.551, 8.212, 15.093], [2.836, 3.386, 5.638], [2.194, 7.564, 6.826], [0.65, 8.414, 10.375], [7.838, 1.337, 8.416], [1.701, 3.425, 9.489], [8.061, 4.189, 9.888], [4.456, 1.588, 6.409], [8.901, 9.45, 9.461], [6.684, 7.563, 11.534], [7.57, 5.832, 15.12], [5.669, 5.683, 9.7], [4.565, 9.66, 9.536], [4.096, 10.36, 10.878], [5.896, 1.922, 17.063], [0.028, 6.51, 5.678], [3.49, 0.433, 13.416], [10.154, 7.907, 7.831], [0.234, 7.021, 11.175], [5.563, 3.87, 5.404], [4.366, 4.037, 7.703], [10.257, 2.647, 10.91], [4.326, 9.26, 6.458], [7.028, 4.199, 6.106], [9.272, 4.97, 9.307], [10.114, 7.342, 12.622], [3.38, 8.829, 8.822], [7.637, 2.713, 6.314], [5.611, 8.423, 9.606], [7.259, 6.718, 16.476], [1.472, 2.885, 6.375], [3.997, 6.815, 11.115], [6.266, 4.889, 15.024], [6.975, 9.172, 11.933], [0.607, 7.782, 6.508], [3.016, 5.496, 11.327], [0.201, 0.11, 6.629], [8.948, 7.865, 13.66], [6.73, 1.959, 15.718], [9.382, 1.364, 10.455], [7.146, 10.402, 10.812], [5.707, 9.643, 12.79], [1.792, 2.91, 7.966], [9.182, 0.542, 6.317], [5.485, 7.099, 10.525], [8.259, 0.418, 9.735], [9.522, 5.233, 7.727], [5.464, 1.783, 12.243], [1.384, 2.275, 10.627], [10.381, 8.952, 9.063], [7.81, 1.194, 6.814], [5.103, 0.162, 6.85], [3.623, 8.076, 7.397], [10.549, 3.87, 9.673], [8.324, 9.144, 12.84], [5.194, 0.178, 8.458], [0.514, 9.245, 5.794], [6.644, 5.122, 7.401], [0.252, 3.848, 5.902], [9.777, 5.136, 6.14], [4.679, 0.388, 12.37], [3.464, 4.59, 12.51], [8.309, 4.967, 5.418], [7.703, 4.559, 20.741], [5.932, 8.754, 22.626], [5.933, 6.036, 22.442], [2.435, 7.29, 24.023], [2.434, 6.036, 22.442], [5.818, 5.739, 18.974], [5.922, 3.801, 19.952], [5.93, 2.034, 24.015], [8.095, 7.364, 20.466], [4.18, 0.742, 24.38], [4.106, 10.317, 20.694], [7.681, 9.872, 22.912], [0.682, 4.627, 22.929], [2.429, 3.51, 22.633], [2.491, 6.034, 17.634], [7.678, 3.182, 24.449], [9.429, 2.035, 24.018], [9.432, 3.513, 22.636], [1.678, 2.325, 15.6], [2.301, 3.865, 20.166], [4.233, 4.337, 20.866], [7.681, 8.436, 24.445], [2.425, 0.786, 22.428], [9.436, 6.041, 22.448], [9.428, 0.788, 22.429], [2.434, 8.757, 22.625], [10.726, 7.301, 20.448], [0.68, 3.181, 24.451], [5.93, 0.784, 22.428], [2.558, 5.856, 19.621], [4.182, 4.624, 22.922], [9.46, 8.832, 20.063], [6.294, 0.718, 18.087], [5.982, 7.208, 20.34], [4.183, 8.438, 24.444], [2.33, 7.637, 20.444], [6.018, 10.652, 19.996], [9.4, 5.754, 20.302], [9.581, 8.558, 18.09], [3.673, 4.408, 16.801], [5.933, 7.288, 24.024], [10.952, 4.6, 20.843], [4.199, 7.595, 21.0], [1.689, 0.782, 18.171], [7.678, 0.74, 24.384], [4.185, 5.993, 24.396], [0.931, 6.63, 16.556], [6.036, 8.774, 19.251], [4.318, 1.657, 16.71], [4.183, 9.873, 22.908], [7.917, 10.092, 20.703], [1.604, 4.026, 18.232], [7.683, 5.993, 24.402], [6.67, 2.066, 20.238], [9.433, 8.759, 22.634], [0.755, 9.84, 20.674], [2.563, 2.47, 17.297], [5.932, 3.509, 22.63], [0.69, 5.994, 24.405], [2.428, 2.034, 24.016], [9.043, 5.269, 15.44], [2.339, 0.734, 20.102], [5.458, 5.388, 16.973], [7.758, 6.742, 13.769], [0.684, 9.875, 22.91], [0.677, 0.74, 24.385], [9.435, 7.292, 24.03], [9.467, 6.847, 16.927], [7.682, 4.627, 22.927], [2.346, 8.109, 18.543], [4.18, 3.182, 24.445], [0.687, 8.438, 24.444], [3.486, 2.335, 19.391], [0.964, 4.769, 14.151], [4.184, 6.865, 16.845], [9.332, 5.521, 18.349], [9.714, 6.285, 10.166], [1.088, 10.53, 12.54], [1.194, 2.207, 20.612], [6.024, 3.414, 17.88], [5.852, 9.207, 16.22], [7.075, 3.678, 12.165], [1.405, 9.388, 16.606], [9.325, 2.683, 16.262], [4.134, 2.811, 14.322], [9.254, 2.133, 20.283]]}, "run_times": ["melt and quench of 2 cells with the learned potential PET-MAD, 64 runs (158 atoms): 2,030 to 7,822 s each on 4 vCPUs (AMD EPYC, Intel Xeon).", "r²SCAN relaxation, 126 runs (158 atoms): 132 to 1,208 s each on 16 vCPUs (AMD EPYC, Intel Xeon).", "HSE06 single point, 4 runs (158 atoms): 403 to 913 s each on 16 vCPUs (AMD EPYC, Intel Xeon)."]}